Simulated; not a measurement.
{"formula": "Li3NdTb2Se6", "space_group": "C2/m", "property": "effective masses", "method": {"name": "r²SCAN without spin–orbit coupling or phonons, as the bare bands' conductivity masses, averaged over each edge's carriers at 300 K", "program": "Our DFT code and BoltzTraP2 26.3.1", "known_error": "We have no test with 4f electrons in the core, and in our tests against HSE06 with spin–orbit coupling, r²SCAN's mean masses were 8% off for the electrons of 12 semiconductors and 13% off for the holes of nine, which were mostly too light."}, "notes": ["A carrier's mass is the harmonic mean over directions.", "The distance to the next band is the least at one k-point, among the states within 0.1 eV of the edge.", "Real 4f levels, which are left out, can lie within the gap, and then take the place of a band edge.", "Coordinates of k are in the reciprocal axes of the conventional cell.", "The remaining notes are on the crystal's structure and ground state.", "Nd and Tb are calculated as trivalent, with their 4f electrons held in the core, so those moments and levels are left out. Their PAW files are pslibrary's, regenerated with an added f projector that was set by agreement with VASP.", "The gap in r²SCAN is typically 20 to 30% too narrow, by our tests."], "values": {"electron_mass_mₑ": 0.45, "electron_masses_by_direction_mₑ": {"along b": 0.42, "along a": 0.42, "normal to the ab plane": 0.52}, "electron_density_of_states_mass_mₑ": 1.1, "effective_density_of_conduction_states_at_300_K_per_cm3": 3e+19, "conduction_bottom_at": "zone-boundary point k = (0, 1, 0)", "distance_to_the_next_conduction_band_eV": 0.53, "hole_mass_mₑ": 0.76, "hole_masses_by_direction_mₑ": {"normal to the ab plane": 0.34, "along b": 1.9, "along a": 1.9}, "hole_density_of_states_mass_mₑ": 1.8, "effective_density_of_valence_states_at_300_K_per_cm3": 6.2e+19, "valence_top_at": "Γ", "distance_to_the_next_valence_band_eV": 0.09}, "structure": {"cell": {"a": 7.131, "b": 12.354, "c": 6.928, "beta": 110.03}, "sites": [["Li", "2a", 0, 0, 0], ["Li", "4g", 0, 0.3309, 0], ["Nd", "2d", 0, 0.5, 0.5], ["Tb", "4h", 0, 0.1665, 0.5], ["Se", "4i", 0.244, 0, 0.7549], ["Se", "8j", 0.2452, 0.1705, 0.2465]], "relaxed_in": "r²SCAN", "starting_structure": "a calculated one from the Alexandria database"}, "ground_state": {"method": "r²SCAN", "program": "our DFT code", "energy_above_hull_meV_per_atom": 2, "magnetic_order_without_4f_moments": "none"}, "run_times": {"this_property": ["Our DFT code, r²SCAN single point with band energies, 6 runs (12 atoms, 36 k-points): from 9 s (bands at 64 k-points) to 34 s (bands at 296 k-points) on 16 vCPUs (Intel Xeon), summing to 2.0 min.", "BoltzTraP2, band interpolation and Boltzmann transport (12 atoms, 5 bands, 714 irreducible k-points): 31 s on 4 vCPUs (AMD EPYC).", "Together these used 34 vCPU-minutes."]}}